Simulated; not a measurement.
{"property": "capture of carriers at a defect's level", "host": "zinc-blende AlAs", "formula": "AlAs", "space_group": "F-43m", "defect": "a vacancy of Al", "symbol": "v_Al", "level": "(0/-1)", "series": ["Capture at the levels of v_Al in zinc-blende AlAs", "Capture at the (0/-1) level of v_Al in zinc-blende AlAs, alone and with a neighbouring defect", "Capture at the (0/-1) level of defects on a site of Al in zinc-blende AlAs", "Capture at the (0/-1) level of a vacancy on a cation's site, in several hosts"], "method": "Every value is calculated by DFT, and not measured, in our plane-wave PAW DFT code. Each is under its method's name: the screened hybrid HSE06; DD-r²SCAN, which is r²SCAN with a share of 1/ε∞ = 0.121 of unscreened exact exchange; the middle-range hybrid HISS; or plain r²SCAN, whose gap is too narrow. The cell has 216 sites, on r²SCAN's lattice, with a shifted 2×2×2 k-mesh and smooth cutoffs centred on 300 eV (HSE06 and HISS) and 360 eV (DD-r²SCAN and r²SCAN). The defect's runs and the band edges take large frozen cores for As. Each charge's start came from a search of many sites, shapes and spins in r²SCAN and HSE06, on an earlier build. HSE06 relaxed those starts. To find two states that a downhill path joins, one charge's structure is then given the other charge and relaxed. Each method relaxed both states at those spins, and followed each along the line through the minima, with closed shells kept unpolarised. Lower electronic states were searched for at both minima's structures, and not at the other points. The points take a looser SCF tolerance than the default, which moved a test's energy by under 0.2 meV. Where the carrier leaves its orbital on the defect, the difference of the two curves is extended as a straight line. Levels have Kumagai and Oba's correction (Phys. Rev. B 89, 195205), and count from that method's own band edges. The ions beyond the cell are added, as a second vibration that a point charge displaces, to the relaxation energies, Huang–Rhys factors, light, barriers and cross-sections. Cross-sections follow Alkauskas, Yan and Van de Walle (Phys. Rev. B 90, 075202), on each method's anharmonic curves. All take HSE06's electron–phonon coupling with the bands within 26 meV of the edge, uncorrected for the cell's charge, and a point charge's Sommerfeld factor at HSE06's harmonic mean mass. That analysis is by our own code. There is no spin–orbit coupling, dispersion term, vibrational entropy or narrowing of the gap by vibrations.", "lab_check": {"result": "This kind missed most of the marks that were set before it was compared with measurements. Only its levels passed. The figures are HSE06's, mostly for Si, Ge and GaN, and no gate oxide or silicon nitride was checked.", "levels": "Passed in HSE06 and DD-r²SCAN, and missed in the other two. 55 of 57 were found, and missed by 0.13 eV on average (10% of the gap), and by up to 0.67. DD-r²SCAN's missed by 0.13, HISS's by 0.18 and r²SCAN's by 0.28. Differences within a host missed by 0.14 eV, which is 90% of their mean size, though those over 0.2 eV had the right sign in 93% of pairs. The only three in oxides (Ga₂O₃ and ZnO) were all about 0.4 eV too shallow (34 to 71% of their depth). HSE06's gaps of GaN and AlN are 8% too narrow, and the other hybrids' 5 to 16% too wide. Oxides' gaps may be further off.", "relaxation_energies": "Missed. 20 were too large by 0.17 eV on average (53% of the measured mean), as an offset and not a factor, and the other hybrids' were larger still. In GaN about 0.07 eV of that comes from how the measured ones are defined. Changes within a host were good to 28%, and those over 0.1 eV had the right sign in 96% of pairs. Ten phonon energies were 37% too low, largely as they leave out the ions beyond the cell.", "light": "Missed. All 16 energies were too low, by 0.45 eV on average (17%; DD-r²SCAN's missed by 12% and HISS's by 11%) and by up to 1.3 in ZnO, though changes over 0.2 eV within a host all had the right sign. Ten widths in GaN were within 11% on average, but their order was unreliable.", "cross_sections": "Missed badly. 30 of 44 got a value. The 16 that release under three times their relaxation energy were off by a median factor of 10, and by up to 10⁵. The other 14 were off by a median factor of about 6,000, and by up to 10¹⁰ or more, nearly all too low, as were all 7 at attractive centres.", "barriers": "Missed. The cross-sections' own had a value for only 11, which missed by 0.02 eV on average, or as much as their size. Of the 16 classical barriers on the curves, 8 were under 0.1 eV, and the rest were 0.12 to 2.3 eV. So a high barrier or a small cross-section here doesn't show that the real capture is slow."}, "known_error": "A random sample, of 69 levels of 25 defects, was repeated in HSE06 in a cell about twice as large, at one k-point. In gaps over 2 eV the levels moved by 0.3% of the gap on average, the relaxation energies by 1.5% of their mean and the barriers by 5% of theirs. In narrower gaps those were 1.3%, 7% and 27%, the last mostly in a few cases. Cross-sections typically moved under twofold, but at worst by over 10⁵ (in Ge). By the later, fuller set of those repeats, about one in nine distances between the minima, and one in seven Huang–Rhys factors, moved by 10% or more. Searching 26 crossings in all coordinates changed their barriers by about 20% of their mean, and lowered 5 by over 0.1 eV. In a small cell, VASP's HSE06 repeated 172 sums of the two relaxation energies to 0.3% of their mean in the wider gaps, and to 0.5% in the narrower. In one more it ended in another electronic state, and was 55% higher. A barrier that rests on an extended curve is rough. Searching 61 defects again, with three times the random moves, found a lower state at 7 of their 183 stable charges (4%).", "definitions": "Q is the mass-weighted distance along the straight line from the higher charge's minimum (x = 0) to the lower's (x = 1). A charge's relaxation energy is its energy at the other's structure above its own minimum. Its phonon energy is from the cell's curvature along Q about that minimum, and its Huang–Rhys factor counts the phonons in its relaxation. A barrier on the curves is the least classical energy at which the two states meet, with the carrier at its band's edge. Tunnelling or a crossing off the line can make a real activation energy far lower, and a repulsive centre's field adds to it. Marcus's is (released − λ)²/4λ, for the mean relaxation energy λ, where the two are within twofold. A capture is inverted if it releases more than the final charge's relaxation energy. Light's energies are vertical ones, between the level and that band's edge. They're given where they lie in the gap and both charges keep the carrier on the defect, and don't show that it glows. A width is at half height, for a Gaussian. It takes one vibration along the line for all those in the cell, and so is narrower than they would give wherever soft and stiff ones both take part. A cross-section is for direct capture by many phonons alone, into one final structure, and is the coefficient over √(3kT/m), with the density-of-states mass. It leaves out capture through excited or hydrogen-like states, other vibrations, Auger capture and light, so a real one can be far larger. The carrier is taken to be in its band, though many oxides trap holes by themselves. A host's atom between the sites, with an empty site beside it, has sometimes just swung aside by about 1 Å, with its bonds whole. A small v is a vacancy.", "notes_with_values_in_HSE06_unless_they_name_another_method": ["Some of these results are doubtful; see the notes after them."], "band_gap_eV": {"HSE06": 2.08, "DD-r²SCAN": 2.35, "HISS": 2.38, "r²SCAN": 1.81}, "level_above_valence_band_eV": {"HSE06": 0.73, "DD-r²SCAN": 0.84, "HISS": 0.94, "r²SCAN": 0.56}, "distance_between_the_minima_u½Å": {"HSE06": 3.73, "DD-r²SCAN": 3.69, "HISS": 3.9, "r²SCAN": 3.2}, "longest_move_of_an_atom_Å": {"HSE06": 0.21, "DD-r²SCAN": 0.21, "HISS": 0.22, "r²SCAN": 0.19}, "part_of_each_relaxation_energy_from_ions_beyond_the_cell_eV": 0.03, "states": [{"charge": 0, "net_spin_μB": 3, "structure_in_HSE06": "A 4-fold site of Al is empty.", "relaxation_energy_eV": {"HSE06": 0.26, "DD-r²SCAN": 0.26, "HISS": 0.3, "r²SCAN": 0.21}, "phonon_energy_meV": {"HSE06": 11, "DD-r²SCAN": 11, "HISS": 11, "r²SCAN": 12}, "Huang_Rhys_factor": {"HSE06": 21.0, "DD-r²SCAN": 21.0, "HISS": 24.0, "r²SCAN": 15.0}}, {"charge": -1, "net_spin_μB": 2, "structure_in_HSE06": "A 4-fold site of Al is empty.", "relaxation_energy_eV": {"HSE06": 0.3, "DD-r²SCAN": 0.33, "HISS": 0.38, "r²SCAN": 0.19}, "phonon_energy_meV": {"HSE06": 14, "DD-r²SCAN": 14, "HISS": 15, "r²SCAN": 14}, "Huang_Rhys_factor": {"HSE06": 21.0, "DD-r²SCAN": 22.0, "HISS": 24.0, "r²SCAN": 12.0}}], "electron_capture": {"reaction": "v_Al(0) + e⁻ → v_Al(-1)", "centre": "neutral", "energy_released_eV": {"HSE06": 1.36, "DD-r²SCAN": 1.51, "HISS": 1.43, "r²SCAN": 1.25}, "barrier_rests_on_an_extended_curve_in": "HSE06, DD-r²SCAN and HISS", "barrier_on_the_curves_eV": {"r²SCAN": "not found, as too few points count"}, "Marcus's_barrier_eV": {"HSE06": 1.03, "DD-r²SCAN": 1.25, "HISS": 0.88, "r²SCAN": 1.4}, "emitted_light_eV": {"HSE06": 1.05, "DD-r²SCAN": 1.18, "HISS": 1.05, "r²SCAN": 1.07}, "its_width_at_0_K_eV": {"DD-r²SCAN": 0.18, "r²SCAN": 0.1}, "absorbed_light_that_frees_the_carrier_eV": {"HSE06": 1.61, "DD-r²SCAN": 1.77, "HISS": 1.73, "r²SCAN": 1.46}, "doubts_on_the_cross_section": "In HSE06 the capture releases over three times its relaxation energy, where one vibration gives far too little, and other routes usually take over.", "direct_multiphonon_cross_section_at_300_K_cm²": {"HSE06": "under 1e-24", "DD-r²SCAN": "under 1e-24", "HISS": 1.5e-24}, "in_HSE06": {"coupling_eV_per_u½Å": 0.0043, "coupling_taken_at": "v_Al(-1)", "Sommerfeld_factor_at_300_K": 1.0}}, "hole_capture": {"reaction": "v_Al(-1) + h⁺ → v_Al(0)", "centre": "attractive", "energy_released_eV": {"HSE06": 0.73, "DD-r²SCAN": 0.84, "HISS": 0.94, "r²SCAN": 0.56}, "barrier_rests_on_an_extended_curve_in": "HSE06, DD-r²SCAN, HISS and r²SCAN", "Marcus's_barrier_eV": {"HSE06": 0.18, "DD-r²SCAN": 0.25, "HISS": 0.27, "r²SCAN": 0.16}, "emitted_light_eV": {"HSE06": 0.47, "DD-r²SCAN": 0.58, "HISS": 0.65, "r²SCAN": 0.34}, "its_width_at_0_K_eV": {"HSE06": 0.15, "DD-r²SCAN": 0.15, "HISS": 0.16, "r²SCAN": 0.14}, "absorbed_light_that_frees_the_carrier_eV": {"HSE06": 1.03, "DD-r²SCAN": 1.17, "HISS": 1.33, "r²SCAN": 0.74}, "doubts_on_the_cross_section": "An attractive centre often captures much faster through its hydrogen-like states.", "direct_multiphonon_cross_section_at_300_K_cm²": {"HSE06": 4.4e-17, "DD-r²SCAN": 1.5e-19, "HISS": 5.5e-20, "r²SCAN": 6.7e-16}, "its_range_among_the_hybrids_in_decades": 2.9, "in_HSE06": {"coupling_eV_per_u½Å": 0.02, "coupling_taken_at": "v_Al(-1)", "Sommerfeld_factor_at_300_K": 8.0, "coefficient_at_300_K_cm³_per_s": 5.3e-10, "cross_section_cm²": {"150 K": 1.8e-18, "450 K": 2.9e-16}, "its_activation_energy_near_300_K_eV": 0.13}}, "agreement_between_methods": {"the_level_lies": {"in the gap's lower half": "HSE06, DD-r²SCAN, HISS and r²SCAN"}, "the_lower_barrier_on_the_curves_is": {"the hole's": "HSE06, DD-r²SCAN and HISS"}, "the_electron's_capture_is": {"inverted": "HSE06, DD-r²SCAN, HISS and r²SCAN"}, "the_hole's_capture_is": {"inverted": "HSE06, DD-r²SCAN, HISS and r²SCAN"}, "range_of_λ_among_the_hybrids_as_percent_of_its_mean": 19}, "atoms_in_HSE06": {"orbital_that_takes_the_carrier": "By Löwdin's projections at x = 0.5 and one k-point, which can make like atoms differ, it has 35% on As4 (mostly p) and 28% on As1 (mostly p), and 6% on the half of the atoms that is furthest from the defect.", "bonds_and_near_distances_that_change_most_Å_from_0_to_-1": ["As1–As4 3.929 → 3.662", "As2–As3 3.930 → 4.127", "As2–As4 3.930 → 3.838", "Al3–As4 2.459 → 2.412", "Al1–As1 2.459 → 2.412", "Al3–As5 2.455 → 2.482", "Al3–As7 2.455 → 2.482", "As8–Al1 2.455 → 2.482", "As6–Al1 2.455 → 2.482"], "shortest_distances_between_a_vacancy's_neighbours_Å": ["As–As 3.93 → 3.66 (4.02 in the perfect crystal)", "As–As 3.93 → 3.84 (4.02 in the perfect crystal)", "As–As 3.93 → 3.84 (4.02 in the perfect crystal)", "As–As 3.93 → 3.84 (4.02 in the perfect crystal)", "As–As 3.93 → 3.84 (4.02 in the perfect crystal)", "As–As 3.93 → 4.13 (4.02 in the perfect crystal)"], "columns": "atom | place at x = 0, in Å from the defect's middle | move to x = 1, in Å | moments at x = 0 and 1, in μB | Bader charges likewise", "nearest_atoms": ["As1 | -1.39 1.39 -1.39 | 0.09 -0.09 0.17 | 0.49 0.09 | -1.58 -1.85", "As2 | -1.39 -1.39 1.39 | -0.07 -0.07 0.06 | 0.49 0.58 | -1.58 -1.51", "As3 | 1.39 1.39 1.39 | 0.07 0.07 0.06 | 0.49 0.58 | -1.58 -1.51", "As4 | 1.39 -1.39 -1.39 | -0.10 0.10 0.17 | 0.49 0.09 | -1.58 -1.85", "Al1 | -2.82 2.82 0.01 | 0.02 -0.02 -0.10 | 0.03 0.00 | 2.06 2.05", "Al2 | 2.82 0.01 -2.82 | -0.07 -0.10 0.06 | 0.03 0.01 | 2.06 2.04", "Al3 | 2.82 -2.82 0.01 | -0.02 0.02 -0.10 | 0.03 0.00 | 2.06 2.05", "As5 | 4.26 -1.42 1.42 | 0.00 -0.03 -0.03 | 0.00 0.00 | -2.08 -2.07", "As6 | -4.26 1.42 1.42 | 0.00 0.03 -0.03 | 0.00 0.00 | -2.08 -2.07", "As7 | 1.42 -4.26 1.42 | 0.03 0.00 -0.03 | 0.00 0.00 | -2.08 -2.07", "As8 | -1.42 4.26 1.42 | -0.03 0.00 -0.03 | 0.00 0.00 | -2.08 -2.07"]}, "curves_in_HSE06": {"columns": "x | Q in u½Å | the cell's energy in eV above its own minimum, of v_Al(0) | of v_Al(-1). Brackets mark a point that the curve leaves out, as one charge's electrons are changing their state there or before it, and a dash one that wasn't obtained.", "points": ["-2.93 | -10.92 | 2.596 | –", "-2.23 | -8.30 | 1.417 | –", "-1.57 | -5.85 | 0.647 | –", "-0.79 | -2.96 | 0.147 | (0.353)", "0.00 | 0.00 | 0.000 | (0.276)", "0.25 | 0.93 | 0.014 | 0.164", "0.50 | 1.86 | 0.056 | 0.075", "0.75 | 2.79 | 0.127 | 0.019", "1.00 | 3.73 | 0.229 | 0.000", "1.68 | 6.26 | (0.653) | 0.151", "2.34 | 8.73 | (1.229) | 0.614", "3.00 | 11.18 | – | 1.412", "3.68 | 13.70 | – | 2.611"]}, "host_crystal": {"primitive_cell_Å": ["2.8394 -2.8394 0.0000", "-2.8394 0.0000 -2.8393", "2.8394 2.8394 0.0000"], "supercell_matrix": [[-3, -6, -3], [-3, 0, 3], [-3, 0, -3]], "nearest_image_Å": 17, "means_over_directions_in_r²SCAN": {"optical_permittivity": 8.26, "static_permittivity": 10.3, "mean_longitudinal_optical_phonon_meV": 49}, "masses_of_one_band_and_valley_in_HSE06": {"electron": {"density_of_states": 0.35, "harmonic_mean": 0.31}, "hole": {"density_of_states": 0.94, "harmonic_mean": 0.25}}}, "notes_on_the_results": {"notes_with_values_in_HSE06_unless_they_name_another_method": ["In the search for starts v_Al(0) had another spin within 0.1 eV, so its spin is undecided.", "In the search for starts v_Al(-1) had another spin within 0.1 eV, so its spin is undecided.", "In HSE06 and HISS the carrier changes its orbital on the defect between the minima. The curves keep to one orbital, so barriers beyond that change are less sure."]}, "run_times": ["HSE06 relaxation and search for lower electronic states in our DFT code, 3 runs (215 atoms): 33 to 38 s each on one H100.", "HSE06 in our DFT code: both charges' relaxations, the points of both curves, and the searches for lower electronic states (215 atoms): 335 s on one H100.", "HSE06 relaxation of the perfect supercell, and band edges in the primitive cell, in our DFT code (216 atoms): 13 s on one H100.", "HSE06 electron–phonon couplings with the band edges in our DFT code (215 atoms): 123 s on one H100.", "DD-r²SCAN in our DFT code: both charges' relaxations, the points of both curves, and the searches for lower electronic states (215 atoms): 580 s on one H100.", "DD-r²SCAN relaxation of the perfect supercell, and band edges in the primitive cell, in our DFT code (216 atoms): 24 s on one H100.", "HISS in our DFT code: both charges' relaxations, the points of both curves, and the searches for lower electronic states (215 atoms): 361 s on one H100.", "HISS relaxation of the perfect supercell, and band edges in the primitive cell, in our DFT code (216 atoms): 28 s on one H100.", "r²SCAN in our DFT code: both charges' relaxations, the points of both curves, and the searches for lower electronic states (215 atoms): 4,141 s on 32 vCPUs (Intel Xeon).", "r²SCAN relaxation of the perfect supercell, and band edges in the primitive cell, in our DFT code (216 atoms): 75 s on 32 vCPUs (Intel Xeon)."]}